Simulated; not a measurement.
{"formula": "La5Al2Sb", "space_group": "I4/mcm", "property": "relaxed structure and formation energy", "method": {"name": "r²SCAN", "program": "dft", "known_error": "On alloys and other crystals with few anions or none in our tests, it missed measured formation enthalpies by 0.05 eV per atom and volumes by 1.5% on average. Its competing phases and elements may have used any of our builds. Put on one zero, their energies agreed within 0.13 meV per atom in nine of ten, but about one magnetic run in fifty ended in another state."}, "notes": ["A learned potential took the relaxation's first steps, and DFT finished it. No distortion of lower symmetry was looked for, except any that an order of spins or orbitals brings, so the crystal may be unstable against one.", "The values with spin–orbit coupling rest on a further run, with no atom moved and the spins started along c. All the others leave it out.", "The hull is built from a list of measured and predicted phases of these elements, in the same method. Most of those were relaxed by a learned potential and then loosely by DFT, which in a few left the potential's cell as it was.", "The states at the Fermi level are averaged over about 0.1 eV.", "A label such as La1 counts that element's sites, in the structure's order.", "The formation energy is relative to double hcp La, fcc Al and rhombohedral Sb.", "Our list of phases has no other structure of this formula, so none was compared.", "r²SCAN can give a metal moments that are too large, or that the real one lacks, and can choose the wrong order."], "structure": {"cell": {"a": 8.464, "c": 14.126}, "sites": [["La", "4c", 0, 0, 0], ["La", "16l", 0.1726, 0.6726, 0.1485], ["Al", "8h", 0.384, 0.884, 0], ["Sb", "4a", 0, 0, 0.25]], "relaxed_in": "r²SCAN", "before_relaxation": {"source": "a calculated one from the Alexandria database", "space_group": "I4/mcm", "cell": {"a": 8.592, "c": 13.429}, "sites": [["La", "4c", 0, 0, 0], ["La", "16l", 0.1724, 0.6724, 0.1502], ["Al", "8h", 0.381, 0.881, 0], ["Sb", "4a", 0, 0, 0.25]]}}, "values": {"formation_energy_eV_per_atom": -0.619, "energy_above_hull_meV_per_atom": 27, "cohesive_energy_eV_per_atom": 4.29, "band_gap_eV": 0.0, "states_at_fermi_level_per_eV_per_atom": 0.85, "unenhanced_sommerfeld_coefficient_mJ_per_K2_per_mol_of_atoms": 1.99, "density_g_per_cm3": 5.71, "volume_Å3_per_atom": 31.62, "magnetic_order": "ferromagnetic", "kind_of_order_is_decided_in_this_method": true, "net_moment_μB_per_formula_unit": 0.95, "formation_energy_with_spin_orbit_eV_per_atom": -0.62, "band_gap_with_spin_orbit_eV": 0.0, "states_at_fermi_level_with_spin_orbit_per_eV_per_atom": 0.84, "dimensions_of_bonding": 3, "is_polar": false, "nearest_neighbours_Å": {"Al–Al": 2.78, "La–Al": 3.25, "La–Sb": 3.45}, "neighbours": {"La1": "4 Al at 3.40 Å, 2 Sb at 3.53 Å and 8 La at 3.77 Å", "La2": "3 Al (2 at 3.25 and 1 at 3.29 Å), 7 La at 3.42 to 4.19 Å and 2 Sb at 3.45 Å", "Al": "1 Al at 2.78 Å and 8 La (4 at 3.25, 2 at 3.29 and 2 at 3.40 Å)", "Sb": "10 La (8 at 3.45 and 2 at 3.53 Å)"}, "lowest_mixture_of_other_formulas": [{"formula": "LaAl", "space_group": "Cmcm", "share_of_atoms": 0.375, "formation_energy_eV_per_atom": -0.466, "structure_is_from": "the Materials Project"}, {"formula": "La2Sb", "space_group": "I4/mmm", "share_of_atoms": 0.375, "formation_energy_eV_per_atom": -1.083, "structure_is_from": "the Materials Project"}, {"formula": "La3Al", "space_group": "P6_3/mmc", "share_of_atoms": 0.25, "formation_energy_eV_per_atom": -0.259, "structure_is_from": "the Materials Project"}], "energy_above_that_mixture_meV_per_atom": 27}, "notes_on_the_results": {"notes": ["The relaxed crystal is itself among the listed phases, one from Alexandria."]}, "run_times": {"relaxation_and_ground_state": ["The learned potential PET-MAD, first guess at the structure, which DFT may not use (16 atoms): 10 s on 4 vCPUs (Intel Xeon).", "r²SCAN single point, 2 runs (16 atoms): 19 s (5×5×5 k-mesh, light settings) and 38 s (3×3×3 k-mesh, spin-polarised) on 4 vCPUs (AMD EPYC).", "r²SCAN single point, 10 runs: from 13 s (16 atoms, 200 k-points) to 1.8 min (32 atoms, 64 k-points, spin-polarised, light settings) on 16 vCPUs (AMD EPYC), summing to 7.0 min.", "r²SCAN relaxation, 7 runs: from 20 s (16 atoms, 75 k-points, 8 steps) to 10 min (64 atoms, 32 k-points, spin-polarised, 7 steps) on 16 vCPUs (AMD EPYC), summing to 24 min.", "r²SCAN single point (16 atoms, 5×5×5 k-mesh, spin-polarised, light settings): 64 s on 16 vCPUs (AMD EPYC).", "r²SCAN single point with band energies (16 atoms, 200 k-points, bands at 61 k-points, spin-polarised): 70 s on 16 vCPUs (AMD EPYC).", "r²SCAN single point with density of states (16 atoms, 75 k-points, 600-point k-mesh for the density of states, spin-polarised): 38 s on 16 vCPUs (AMD EPYC).", "r²SCAN+SOC single point with density of states (16 atoms, 75 k-points, 600-point k-mesh for the density of states): 2.2 min on 16 vCPUs (AMD EPYC).", "Together these used 9.7 vCPU-hours."]}}